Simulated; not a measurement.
{"formula": "MoRuRhIr", "space_group": "Pmmm", "property": "Mössbauer parameters", "of": {"nucleus": "99Ru"}, "method": {"name": "r²SCAN", "program": "dft", "known_error": "In our tests its isomer shifts missed 11 measured ones by 0.06 mm/s on average, of a range of 1.9."}, "notes": ["The parameters are for atoms at rest. Velocities are for the γ ray of 89.4 keV. The coupling is eQVzz, for the excited level's tabulated quadrupole moment Q of +231 mb (Stone, IAEA, INDC(NDS)-0833, 2021).", "The isomer shift is against Ru metal, from the density at the nucleus by a straight line that is fitted to the measured shifts of 11 sites. Four of those are complex ions, which we calculated in salts of our own choice. We haven't compared this nucleus's calculated couplings with measured ones.", "Spin–orbit coupling is left out, which can move the gradients at and beside Ir. In our tests it moved some heavy elements' by next to nothing, and Bi's in Bi₂Se₃ by over half."], "values": {"sites": {"Ru": {"isomer_shift_mm_per_s": -0.06, "quadrupole_coupling_mm_per_s": -0.16, "Vzz_1e21_V_per_m2": -2.03, "asymmetry": 0.62, "Vzz_axis": "along c"}}}, "structure": {"cell": {"a": 3.808, "b": 3.828, "c": 3.879}, "sites": [["Mo", "1a", 0, 0, 0], ["Ru", "1f", 0.5, 0.5, 0], ["Rh", "1g", 0, 0.5, 0.5], ["Ir", "1d", 0.5, 0, 0.5]], "relaxed_in": "r²SCAN", "starting_structure": "a calculated one from the Alexandria database"}, "ground_state": {"method": "r²SCAN", "program": "dft", "energy_above_hull_meV_per_atom": 73, "magnetic_order": "none"}, "notes_on_the_results": {"notes": ["By Löwdin's projections, Ru's d orbitals hold 7.24 electrons, and dxy + dx²−y² − (dxz + dyz)/2 − dz² is 0.00, with z along the axis of Vzz. These counts move charge from anions to cations, so they compare only between sites with like neighbours, and to about 0.03 electron. A positive imbalance makes Vzz more positive, but uneven p orbitals, which aren't counted, often outweigh it."]}, "run_times": {"this_property": ["r²SCAN single point with electric field gradients, 2 runs (4 atoms): 24 s (17,640 k-points) and 24 s (6,750 k-points) on 16 vCPUs.", "r²SCAN single point (4 atoms, 3,718 k-points): 25 s on 4 vCPUs (AMD EPYC).", "Together these used 14 vCPU-minutes."]}}